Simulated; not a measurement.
{"formula": "Ti5Co6Ga", "space_group": "Immm", "property": "magnetic moments under pressure", "method": {"name": "r²SCAN, from cells of slightly less and more volume with the shape and atoms relaxed, at 0 K", "program": "dft", "known_error": "In our tests of r²SCAN on three strongly magnetic metals, the net moment's fall with pressure was within 12% of the measured one in two of them, but three times too small in YFe₂, and in 29 crystals whose d ln m/d ln V was 1 or more, another meta-GGA found no magnetic order in half, and typically differed by a factor of two in the rest."}, "notes": ["The remaining notes are on the crystal's structure and ground state.", "r²SCAN puts the magnetic metals Cr, Fe and Co too low in energy beside many of their compounds, so one that has been made can seem unstable, most of all where that element is among its competing phases.", "r²SCAN can give a metal moments that are too large, or that the real one lacks, and can choose the wrong order."], "values": {"log_moment_slope_with_log_volume": 1.92, "hydrostatic_bulk_modulus_GPa": 167}, "structure": {"cell": {"a": 4.185, "b": 5.941, "c": 12.567}, "sites": [["Ti", "2a", 0, 0, 0], ["Ti", "4i", 0, 0, 0.3393], ["Ti", "4j", 0.5, 0, 0.1684], ["Co", "4h", 0, 0.2597, 0.5], ["Co", "8l", 0, 0.2458, 0.1695], ["Ga", "2d", 0.5, 0, 0.5]], "relaxed_in": "r²SCAN", "starting_structure": "a calculated one from the Alexandria database"}, "ground_state": {"method": "r²SCAN", "program": "dft", "energy_above_hull_meV_per_atom": 13, "magnetic_order": "ferromagnetic"}, "notes_on_the_results": {"notes": ["With 2% less and more volume (steps of 0.02 in ln V), and the shape and atoms relaxed, in the same magnetic order, the pressure changes by +3.48 and −3.18 GPa, which is a bulk modulus of 167 GPa. Each 1% of volume changes a by 0.32%, b by 0.35% and c by 0.33%.", "The integral of the spin density's size, which is 0.89 μB per atom, changes by −3.82% when squeezed and by +3.85% when stretched, so d ln m/d ln V is 1.92. The net moment changes by −0.018 and +0.017 μB per formula unit."]}, "run_times": {"this_property": ["r²SCAN relaxation in a fixed cell, 6 runs (12 atoms, 560 k-points, spin-polarised): from 34 s (2 steps) to 87 s (4 steps) on 16 vCPUs (Intel Xeon), summing to 5.4 min."]}}